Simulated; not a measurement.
{"formula": "FeCr2O4", "space_group": "Fd-3m", "property": "relaxed structure and ground state", "method": {"name": "r²SCAN+D4", "program": "dft", "in_general": "The crystal is relaxed with density functional theory in a plane-wave PAW code, using r²SCAN+D4, with spin. That is r²SCAN, a meta-GGA functional, with the D4 correction for dispersion forces. DFT starts from a learned potential's guess (PET-MAD or PET-OMat) where that lies near the starting structure, and from the starting structure too where the guess goes far. A few collinear magnetic orders are tried wherever a moment survives, and the relaxation keeps the starting symmetry unless such an order lowers it. All this is at 0 K, for perfectly ordered crystals, without zero-point energy, spin–orbit coupling or a Hubbard U. D4 adds an attraction between pairs of atoms, whose strength goes by their elements, their numbers of neighbours and their estimated charges, and a term for triples. For many elements the pairs' strength can change abruptly with the number of neighbours, which put steps of up to 40 meV per atom in the energies of their measured crystals as we scaled the cells. Such steps turned up with Be, Na, Mg, K, Ca, Cr, Mn, Fe, Co, Ni, Rb, Sr, Tc, Ru, Pd, In, Sn, Cs, Ba, Eu, Re, Os, Tl and Pb, though seldom with some of them. Smaller ones, of up to about 7 meV per atom, also turned up with some of the other elements, most often Mo and W."}, "notes": ["The dispersion term of r²SCAN+D4 can change abruptly with an atom's number of neighbours. As we scaled measured crystals' cells, this put steps of up to 41 meV per atom in the energies of some with Cr, and of up to 39 meV per atom in the energies of some with Fe. We didn't check this crystal or its elements' references for such a step. One could make its cell and energy wrong."], "caution": "Some of these results are doubtful; see the notes after them.", "structure": {"origin_choice": 2, "cell": {"a": 8.326}, "sites": [["Fe", "8a", 0.125, 0.125, 0.125], ["Cr", "16d", 0.5, 0.5, 0.5], ["O", "32e", 0.2615, 0.2615, 0.2615]], "relaxed_in": "r²SCAN+D4", "starting_structure": "a measured one from the Crystallography Open Database", "before_relaxation": {"space_group": "Fd-3m", "origin_choice": 2, "cell": {"a": 8.376}, "sites": [["Fe", "8a", 0.125, 0.125, 0.125], ["Cr", "16d", 0.5, 0.5, 0.5], ["O", "32e", 0.2627, 0.2627, 0.2627]]}}, "values": {"volume_Å3_per_atom": 10.31, "density_g_per_cm3": 5.15, "formation_energy_eV_per_atom": -2.207, "band_gap_eV": 0.71, "least_direct_gap_eV": 0.73, "magnetic_order": "antiferromagnetic", "net_spin_moment_μB_per_formula_unit": 0.0, "largest_atomic_spin_moment_μB": 3.22}, "measured": ["Measured at an unlisted temperature: a = 8.376 Å (Lenaz et al., Physics and Chemistry of Minerals, 2004; COD 9007325). The relaxed volume is 1.8% smaller. In the measured cell, the relaxed fractional coordinates put every atom within 0.02 Å of its measured place."], "notes_on_the_results": {"notes": ["Relaxed FeCr₂O₄: space group Fd-3m, 14 atoms in the primitive cell, 10.31 Å³ per atom, 5.15 g/cm³", "Neighbours: Fe has 4 O at 1.97 Å [FeO₄ tetrahedron]. Cr has 6 O at 1.99 Å [CrO₆ octahedron, angles 84 to 96°]. O has 1 Fe at 1.97 Å and 3 Cr at 1.99 Å. The shortest Cr–Cr distance is 2.94 Å, Fe–Cr 3.45 Å and Fe–Fe 3.61 Å.", "Formation energy: −2.207 eV per atom, from ferromagnetic bcc Fe (space group Im-3m), antiferromagnetic bcc Cr (space group Im-3m) and O₂ molecules.", "Magnetism: undecided, since the states that were compared may fill their orbitals differently. The results here are for the one that ends lowest, which is antiferromagnetic, with no net moment. Spins are opposed in half of the Cr–Cr pairs at 2.94 Å and in 7/12 of the Cr–Fe pairs at 3.45 Å. The spins form (110) layers 1.5 Å apart, two up and two down. The moments within atomic spheres, whose radii are about 0.4 of each atom's shortest bond and so grow with it, are Fe ±3.22; Cr ±2.42 and ±2.38; O ±0.05 μB.", "This is the lowest state found from 22 collinear starts. On the structure to which parallel spins first relaxed, rougher runs with fewer k-points give the states these energies in meV per Fe or Cr atom, by the share of pairs that are opposed: this order (half of Cr–Cr at 2.95 Å and half of Fe–Fe at 3.62 Å), −114; 7/12 of Cr–Cr at 2.95 Å and 1/4 of Fe–Fe at 3.62 Å, −113; 2/3 of Cr–Cr at 2.95 Å and half of Fe–Fe at 3.62 Å, −108; Cr opposed to Fe, −82; parallel, 0. With each relaxed and with the full k-points, this state lies 71 meV per Fe or Cr atom below parallel spins. The list leaves out further states, from −100 up. In the list, the states at −82 and 0 are metals.", "The starting symmetry leaves electrons in a partly filled degenerate level, which this order's lower symmetry splits. Parallel spins weren't found with it split alike, so the difference between the two isn't a coupling of spins alone, and isn't counted as one.", "This order strains the crystal by up to 1.6% and shifts atoms by up to 0.05 Å, which is averaged out in the structure above.", "Band gap (r²SCAN+D4): 0.71 eV, indirect. The least direct gap is 0.73 eV. That is in the zone of the magnetic cell, which is twice as large as the crystal's primitive cell and folds its bands."]}, "run_times": {"this_calculation": ["r²SCAN+D4 single point, 21 runs: from 4 s (14 atoms, 5×5×5 k-mesh, light settings) to 75 s (14 atoms, 5×5×5 k-mesh, spin-polarised, light settings) on 4 vCPUs, summing to 11 min.", "r²SCAN+D4 single point, 10 runs (28 atoms, spin-polarised): from 16 s (64 k-points, light settings) to 1.7 min (150 k-points) on 16 vCPUs, summing to 5.2 min.", "r²SCAN+D4 relaxation, 5 runs (spin-polarised): from 16 s (14 atoms, 7×7×7 k-mesh, 2 steps) to 4.8 min (28 atoms, 150 k-points, 9 steps) on 16 vCPUs, summing to 8.9 min.", "r²SCAN+D4 single point with band energies, 3 runs (28 atoms, 150 k-points, spin-polarised): from 60 s (bands at 10 k-points) to 2.0 min (bands at 25 k-points) on 16 vCPUs, summing to 5.0 min.", "Together these used 5.8 vCPU-hours."]}}